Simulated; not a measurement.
{"formula": "CsAlP2Se4S3", "space_group": "C2", "property": "band gap", "method": {"name": "HSE06, without phonons or spin–orbit coupling, but for the values that name the coupling", "program": "dft", "known_error": "In our tests on 150 semiconductors to which it gave 1 to 4 eV, HSE06 missed the measured gap by 0.3 eV on average, and was up to about 1 eV too narrow in ionic ones."}, "structure": {"cell": {"a": 8.774, "b": 9.972, "c": 6.819, "beta": 97.59}, "sites": [["Cs", "2a", 0, 0, 0], ["Al", "2b", 0, 0.5452, 0.5], ["P", "4c", 0.1984, 0.1932, 0.5709], ["Se", "4c", 0.1393, 0.3689, 0.735], ["Se", "4c", 0.1833, 0.7199, 0.6877], ["S", "2b", 0, 0.067, 0.5], ["S", "4c", 0.1645, 0.5687, 0.2471]], "relaxed_in": "r²SCAN+rVV10", "starting_structure": "a calculated one from the Open Quantum Materials Database"}, "values": {"band_gap_eV": 2.99, "gap_type": "direct", "valence_top_at": "Γ", "conduction_bottom_at": "Γ", "least_direct_gap_eV": 2.99, "band_gap_with_spin_orbit_eV": 2.96}, "ground_state": {"method": "r²SCAN+rVV10", "program": "dft", "energy_above_hull_meV_per_atom": 5, "band_gap_eV": 2.34, "magnetic_order": "none"}, "notes_on_the_results": {"notes": ["The gap with spin–orbit coupling is HSE06's, less the 0.03 eV that the coupling takes from the gap in r²SCAN on this structure."]}, "run_times": {"this_property": ["HSE06 single point with band energies (11 atoms, 42 k-points, bands at 7 k-points): 44 s on 16 vCPUs (Intel Xeon).", "r²SCAN single point, 2 runs (11 atoms): 11 s (36 k-points) and 29 s (144 k-points) on 4 vCPUs (Intel Xeon).", "r²SCAN single point with band energies (11 atoms, 36 k-points, bands at 84 k-points): 10 s on 16 vCPUs (Intel Xeon).", "r²SCAN single point with band energies (11 atoms, 36 k-points, bands at 20 k-points): 18 s on 4 vCPUs (Intel Xeon).", "r²SCAN+SOC single point with band energies (11 atoms, 36 k-points, with a search for the band edges over many further k-points): 81 s on 16 vCPUs (Intel Xeon).", "Together these used 40 vCPU-minutes.", "Of these, the runs added for a study of the band edges with spin–orbit coupling (methods run: r²SCAN, r²SCAN+SOC) used 28 vCPU-minutes.", "A calculation may also rest on runs that weren't added for it."]}}